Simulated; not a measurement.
{"formula": "Rh3Ga", "space_group": "Pmmn", "property": "relaxed structure and formation energy", "method": {"name": "r²SCAN", "program": "dft", "known_error": "On alloys and other crystals with few anions or none in our tests, it missed measured formation enthalpies by 0.05 eV per atom and volumes by 1.5% on average. Its competing phases and elements may have used any of our builds. Put on one zero, their energies agreed within 0.13 meV per atom in nine of ten, but about one magnetic run in fifty ended in another state."}, "notes": ["A learned potential took the relaxation's first steps, and DFT finished it. No distortion of lower symmetry was looked for, except any that an order of spins or orbitals brings, so the crystal may be unstable against one.", "The hull is built from a list of measured and predicted phases of these elements, in the same method. Most of those were relaxed by a learned potential and then loosely by DFT, which in a few left the potential's cell as it was.", "In our tests the cohesive energies of 22 transition metals missed by 0.4 eV per atom on average, and a compound carries its elements' errors in proportion.", "The states at the Fermi level are averaged over about 0.1 eV.", "A label such as Rh1 counts that element's sites, in the structure's order.", "The formation energy is relative to fcc Rh and α-Ga."], "structure": {"origin_choice": 2, "cell": {"a": 4.398, "b": 5.461, "c": 4.591}, "sites": [["Rh", "2a", 0.25, 0.25, 0.167], ["Rh", "4e", 0.25, 0.5019, 0.6705], ["Ga", "2b", 0.25, 0.75, 0.1696]], "relaxed_in": "r²SCAN", "before_relaxation": {"source": "a calculated one from the Alexandria database", "space_group": "Pmmn", "origin_choice": 2, "cell": {"a": 4.44, "b": 5.528, "c": 4.64}, "sites": [["Rh", "2a", 0.25, 0.25, 0.1671], ["Rh", "4e", 0.25, 0.5017, 0.6703], ["Ga", "2b", 0.25, 0.75, 0.1699]]}}, "values": {"formation_energy_eV_per_atom": -0.312, "energy_above_hull_meV_per_atom": 54, "cohesive_energy_eV_per_atom": 5.1, "band_gap_eV": 0.0, "states_at_fermi_level_per_eV_per_atom": 0.8, "unenhanced_sommerfeld_coefficient_mJ_per_K2_per_mol_of_atoms": 1.88, "density_g_per_cm3": 11.4, "volume_Å3_per_atom": 13.78, "magnetic_order": "none", "dimensions_of_bonding": 3, "is_polar": false, "nearest_neighbours_Å": {"Rh–Ga": 2.66, "Rh–Rh": 2.66}, "neighbours": {"Rh1": "8 Rh (2 at 2.66 and 6 at 2.69 Å) and 4 Ga (2 at 2.69 and 2 at 2.73 Å) [anticuboctahedron]", "Rh2": "4 Ga (1 at 2.66, 1 at 2.67 and 2 at 2.70 Å) and 8 Rh at 2.66 to 2.75 Å [anticuboctahedron]", "Ga": "12 Rh at 2.66 to 2.73 Å [anticuboctahedron]"}, "shortest_distances_of_other_pairs_Å": {"Ga–Ga": 3.84}, "lowest_mixture_of_other_formulas": [{"formula": "Rh2Ga", "space_group": "Pnma", "share_of_atoms": 0.75, "formation_energy_eV_per_atom": -0.487, "structure_is_from": "Alexandria"}, {"formula": "Rh", "share_of_atoms": 0.25}], "energy_above_that_mixture_meV_per_atom": 54}, "notes_on_the_results": {"notes": ["Another structure of this formula, one from the Materials Project in space group I4/mmm, lies 39 meV per atom below the crystal. That structure has a formation energy of −0.351 eV per atom and 13.7 Å³ per atom, and is listed with 4 atoms in its primitive cell. On its own mesh of k-points, that structure's gap is zero in r²SCAN.", "No lower state came from starting with parallel or opposed spins."]}, "run_times": {"relaxation_and_ground_state": ["The learned potential PET-MAD, first guess at the structure, which DFT may not use (8 atoms): 12 s on 4 vCPUs (AMD EPYC).", "r²SCAN single point, 12 runs (8 atoms): from 8 s (300 k-points, light settings) to 42 s (300 k-points, spin-polarised, light settings) on 4 vCPUs, summing to 4.0 min.", "r²SCAN single point (16 atoms, 150 k-points, spin-polarised, light settings): 16 s on 16 vCPUs (Intel Xeon).", "r²SCAN relaxation (8 atoms, 360 k-points, 6 steps): 4 s on 16 vCPUs (AMD EPYC).", "r²SCAN single point with band energies (8 atoms, 420 k-points, bands at 342 k-points): 11 s on 16 vCPUs (Intel Xeon).", "Together these used 25 vCPU-minutes."]}}